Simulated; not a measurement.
{"material": "MgCu4In", "structure_type": "space group F-43m", "space_group": "F-43m (216)", "method": "Plane-wave PAW DFT, on a perfect, fully ordered crystal. r²SCAN, PBEsol and RPBE each relaxed it at 0 K within its space group, and searched its primitive cell for a lower electronic or magnetic state. Each keeps its own lattice. The main method is r²SCAN, whose lattice and moments any further method takes, with no such search. Spin–orbit coupling is left out unless it's named. The linearised Boltzmann equation was solved with harmonic phonons and their couplings from density-functional perturbation theory. It leaves out thermal expansion, anharmonicity, defects, and scattering by other electrons or by spins. A mean resistivity is that of the mean conductivity. A mean free path is the Fermi surface's ρλ over the resistivity, unless it's weighted by the current.", "lab_check": "This method missed its lab check. At room temperature the main method differed from the measured phonon-limited resistivities of 10 compounds by a factor of 1.6 on average (7 too low). Studies of one compound can differ by 70%. It differed from 16 less certain values, most of which include defects' resistance, by a factor of 1.9 on average (15 too low).", "conventional_cell_by_method": {"r²SCAN": {"a_A": 6.9857}, "PBEsol": {"a_A": 6.9593}, "RPBE": {"a_A": 7.1672}}, "primitive_cell_in_r²SCAN": {"vectors_A": [[0.0, 3.4928, 3.4928], [3.4928, 0.0, 3.4928], [3.4928, 3.4928, 0.0]], "fractional_sites": [["Mg", 0.0, 0.0, 0.0], ["Cu", 0.6253, 0.6253, 0.6253], ["Cu", 0.6253, 0.6253, 0.1241], ["Cu", 0.6253, 0.1241, 0.6253], ["Cu", 0.1241, 0.6253, 0.6253], ["In", 0.25, 0.25, 0.25]]}, "by_method": {"r²SCAN": {"resistivity_uohm_cm": {"295 K": 8.82, "373 K": 11.3, "673 K": 20.3}, "at_295_K": {"mean_free_path_nm": 9.73, "current_weighted_mean_free_path_nm": 11.0}, "on_the_0_K_Fermi_surface": {"electron_phonon_coupling": 0.37, "transport_coupling": 0.368, "log_mean_phonon_meV": 13.6, "squared_plasma_energy_eV2": 47.4}}, "PBEsol": {"resistivity_uohm_cm": {"295 K": 8.59, "373 K": 11.0, "673 K": 19.8}, "at_295_K": {"mean_free_path_nm": 10.0, "current_weighted_mean_free_path_nm": 11.3}, "on_the_0_K_Fermi_surface": {"electron_phonon_coupling": 0.348, "transport_coupling": 0.345, "log_mean_phonon_meV": 13.6, "squared_plasma_energy_eV2": 45.6}}, "RPBE": {"resistivity_uohm_cm": {"295 K": 9.87, "373 K": 12.6, "673 K": 22.8}, "at_295_K": {"mean_free_path_nm": 8.79, "current_weighted_mean_free_path_nm": 9.79}, "on_the_0_K_Fermi_surface": {"electron_phonon_coupling": 0.399, "transport_coupling": 0.393, "log_mean_phonon_meV": 12.1, "squared_plasma_energy_eV2": 45.8}}, "r²SCAN with spin–orbit coupling": {"resistivity_uohm_cm": {"295 K": 8.88, "373 K": 11.3, "673 K": 20.4}, "at_295_K": {"mean_free_path_nm": 9.73, "current_weighted_mean_free_path_nm": 11.0}, "on_the_0_K_Fermi_surface": {"electron_phonon_coupling": 0.371, "transport_coupling": 0.368, "log_mean_phonon_meV": 13.6, "squared_plasma_energy_eV2": 47.0}}}, "mean_resistivity_at_295_K": {"range_across_methods_as_percent_of_their_mean": 14.0, "over_copper's_in_the_same_functional": {"r²SCAN": 5.32, "PBEsol": 5.3, "RPBE": 5.29, "r²SCAN with spin–orbit coupling": 5.36}}, "convergence_in_r²SCAN_at_295_K": {"meshes": {"electrons": [16, 16, 16], "phonons": [4, 4, 4], "scattering": [16, 16, 16]}, "compared_with": "only a scattering mesh of half the divisions", "largest_change_of_the_resistivity_along_an_axis_percent": -0.5}, "run_times": ["r²SCAN relaxation of the crystal, with a search for lower electronic states, in the DFT code (6 atoms): 72 s on 32 vCPUs (AMD EPYC 9755).", "PBEsol relaxation of the crystal, with a search for lower electronic states, in the DFT code (6 atoms): 37 s on 32 vCPUs (Intel Xeon).", "RPBE relaxation of the crystal, with a search for lower electronic states, in the DFT code (6 atoms): 35 s on 32 vCPUs (AMD EPYC).", "r²SCAN phonons and phonon-limited resistivity, in the DFT code, 2 runs (6 atoms): 946 to 1,005 s each on 32 vCPUs (AMD EPYC, Intel Xeon).", "PBEsol phonons and phonon-limited resistivity, in the DFT code, 2 runs (6 atoms): 413 to 585 s each on 32 vCPUs (AMD EPYC, Intel Xeon).", "RPBE phonons and phonon-limited resistivity, in the DFT code, 2 runs (6 atoms): 609 to 1,364 s each on 32 vCPUs (Intel Xeon).", "r²SCAN with spin–orbit coupling phonons and phonon-limited resistivity, in the DFT code, 2 runs (6 atoms): 3,849 to 11,670 s each on 32 vCPUs (AMD EPYC, AMD EPYC 9755)."]}